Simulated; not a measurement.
{"material": "YC₂ on Ge(111)", "family": "metallic compounds on silicon and germanium", "design": {"semiconductor": "Ge", "face": "(111)", "contact": "YC2"}, "name": "YC₂ on Ge(111)", "semiconductor": "Ge", "semiconductor_face": "(111)", "contact": "YC2", "contact_structure": "relaxed from COD 1532420", "contact_space_group": "I4/mmm", "spin": "none, so any magnetic order is left out", "terminating_element": null, "segregated_element": null, "method": "Periodic cells of alternating semiconductor and contact, each with two interfaces and its own orientation of the contact, which takes the strain. The learned potential PET-MAD chose each cell's endings and arrangement. Our DFT code then relaxed all but the semiconductor's middle in r²SCAN (PAW, 480 eV). A barrier joins r²SCAN's Fermi level to the bulk's HSE06 band edges through the electrostatic potential in that middle, with spin–orbit coupling in the valence edge. It and the interface energy are means of the cell's two interfaces. The interface energy is against the bulk semiconductor and the strained contact, whose strain energy is the learned potential's, at the chemical potentials given, which are in the middle of any range that is left free, and against the pure element for any added atoms. That with no reservoir has each cell at the potentials that favour it least, of those that the two crystals allow. A relaxation has settled once its forces are under 0.12 eV/Å and the next step promises under 0.03 eV, or once they are under 0.35 eV/Å and two steps have gained under 0.03 eV.", "check_against_measurements": {"summary": "This method failed its comparison with measurements on such contacts. Against published barriers of 12 compound contacts on Si and Ge, half of them sputtered nitrides and most with one reading, it was 0.30 eV off (root mean square). The difference between two contacts was 0.36 eV off, which is worse than the 0.26 eV of predicting none, and had the right sign in only 7 of 18 pairs that differ by 0.2 eV or more. Three of the nitrides, including the worst miss, had an amorphous layer at the interface, which the calculation lacks, but it fails without them too. SiGe and interface energies are unchecked. So these values are this method's, and aren't known to be a real contact's.", "properties": {}}, "known_limit": "In the comparison with measurements, six of the seven contacts on Ge whose electron barriers were calculated under 0.35 eV measure 0.49 to 0.60 eV. So a low calculated electron barrier on Ge, or a high one for holes, is probably not a real contact's.", "notes": ["every interface is clean and at 0 K; the search lets the outer 3 to 4 Å of each crystal mix, which for a reactive metal can take up most or all of the contact, as that may be only 11 Å thick", "the search is short and can miss the lowest arrangement, and the barriers have no image lowering or band bending", "the k-mesh is shifted to leave out the zone's centre, so states at a band's very edge aren't sampled; a negative barrier means that the Fermi level lies in the band, and its size is rough", "VASP supplied the band edges' small steps from the k-mesh to the true extrema, and the spin–orbit shift"], "caution": "Some of these results are doubtful; see the notes after them.", "electron_barrier_eV": 0.43, "hole_barrier_eV": 0.22, "hse06_band_gap_eV": 0.65, "interface_energy_J_per_m2": -0.11, "interface_energy_with_no_reservoir_J_per_m2": 0.47, "values_are": "means over the cells", "cells_without_a_result": 0, "barrier_standard_error_eV": 0.08, "barrier_standard_error_is": "from the 0.14 eV by which such a contact's cells usually scatter", "chemical_potentials_against_the_elements_eV": {"Ge": 0.0, "Y": -0.67, "C": -0.34}, "cells": [{"contact_face": "(101)", "contact_strains_percent": [-1.9, -4.5], "area_angstrom2": 111.6, "formula": "C72Ge123Y49", "electron_barrier_eV": 0.38, "hole_barrier_eV": 0.27, "interface_energy_J_per_m2": -0.17, "rough_electron_barriers_at_the_semiconductors_upper_and_lower_faces_from_the_field_in_its_middle_eV": [0.22, 0.54], "depth_of_the_deepest_atom_whose_bonding_differs_from_the_bulks_angstrom": 4.1, "k_mesh": [4, 4, 1], "largest_force_eV_per_angstrom": 0.061, "relaxation_settled": true, "thickest_mixed_layer_angstrom": 1.8, "contact_atoms": 121, "contact_atoms_over_3.6_angstrom_from_the_semiconductors": 95, "structure_from_the_learned_potential": {"lattice_angstrom": [[-2.007, 10.427, 0.0], [-10.033, -3.476, 0.0], [-1.685, 1.0, 41.27]], "species": ["C", "C", "C", "C", "C", "C", "C", "C", "C", "C", "C", "C", "C", "C", "C", "C", "C", "C", "Y", "Y", "Y", "Y", "Y", "Y", "Y", "Y", "Y", "Ge", "Ge", "Ge", "Ge", "Ge", "Ge", "Ge", "Ge", "Ge", "Ge", "Ge", "Ge", "Ge", "Ge", "Ge", "Y", "Y", "Ge", "Ge", "Ge", "Ge", "Ge", "Ge", "Ge", "Ge", "Ge", "Ge", "Ge", "Ge", "Ge", "Ge", "Ge", "Ge", "Ge", "Ge", "Ge", "Ge", "Ge", "Ge", "Ge", "Ge", "Ge", "Ge", "Ge", "Ge", "Ge", "Ge", "Ge", "Ge", "Ge", "Ge", "Ge", "Ge", "Ge", "Ge", "Ge", "Ge", "Ge", "Ge", "Ge", "Ge", "Ge", "Ge", "Ge", "Ge", "Ge", "Ge", "Ge", "Ge", "Ge", "Ge", "Ge", "Ge", "Ge", "Ge", "Ge", "Ge", "Ge", "Ge", "Ge", "Ge", "Ge", "Ge", "Ge", "Ge", "Ge", "Ge", "Ge", "Ge", "Ge", "Ge", "Ge", "Ge", "Ge", "Ge", "Ge", "Ge", "Ge", "Ge", "Ge", "Ge", "Ge", "Ge", "Ge", "Ge", "Ge", "Ge", "Ge", "Ge", "Ge", "Ge", "Ge", "Ge", "Y", "Y", "Ge", "Ge", "Ge", "Ge", "Ge", "Ge", "Ge", "Ge", "Ge", "Ge", "Ge", "Ge", "Y", "Y", "Y", "Y", "Y", "Y", "Y", "Y", "Y", "C", "C", "C", "C", "C", "C", "C", "C", "C", "C", "C", "C", "C", "C", "C", "C", "C", "C", "Y", "Y", "Y", "Y", "Y", "Y", "Y", "Y", "Y", "C", "C", "C", "C", "C", "C", "C", "C", "C", "C", "C", "C", "C", "C", "C", "C", "C", "C", "Y", "Y", "Y", "Y", "Y", "Y", "Y", "Y", "Y", "C", "C", "C", "C", "C", "C", "C", "C", "C", "C", "C", "C", "C", "C", "C", "C", "C", "C", "Y", "Y", "Y", "Y", "Y", "Y", "Y", "Y", "Y"], "cartesian_positions_angstrom": [[-8.355, -1.916, -16.456], [-6.506, 7.295, -16.449], [-9.714, 4.994, -16.459], [-5.912, 3.721, -16.454], [-2.792, 6.138, -16.423], [-2.067, 2.646, -16.404], [-3.526, 9.63, -16.395], [-8.992, 1.542, -16.374], [-5.212, 0.341, -16.356], [-8.601, 5.139, -15.791], [-7.278, -1.762, -15.709], [-1.727, 6.35, -15.694], [-4.854, 3.875, -15.712], [-5.455, 7.464, -15.68], [-1.003, 2.84, -15.657], [-2.464, 9.801, -15.662], [-7.958, 1.696, -15.581], [-4.186, 0.505, -15.571], [-10.397, 6.675, -14.741], [-6.56, 5.419, -14.675], [-2.845, 4.3, -14.623], [-5.295, -1.602, -14.542], [-9.769, 3.226, -14.546], [-9.019, -0.299, -14.522], [-2.132, 0.889, -14.472], [-3.472, 7.762, -14.445], [-5.959, 1.954, -14.375], [-8.287, 6.387, -12.631], [-4.186, 5.756, -12.424], [-7.692, 3.834, -12.394], [-4.495, 9.373, -12.25], [-1.445, 5.395, -12.276], [-10.722, 5.305, -12.255], [-6.379, -0.387, -12.224], [-3.869, 2.492, -12.162], [-10.121, -1.485, -12.09], [-8.476, 0.428, -11.204], [-5.577, 3.952, -11.143], [-4.248, 0.255, -11.135], [-2.44, 10.136, -11.104], [-1.868, 3.316, -11.07], [-9.826, 3.37, -11.076], [-6.036, 7.306, -10.958], [-7.754, -2.564, -10.747], [-4.0, 6.953, -8.846], [-8.059, 0.028, -8.722], [-5.931, 3.551, -8.67], [-4.049, 0.011, -8.652], [-7.95, 6.976, -8.65], [-2.05, 10.362, -8.612], [-2.001, 3.49, -8.607], [-9.975, 3.474, -8.6], [-6.038, 1.199, -7.833], [-2.036, 8.044, -7.808], [-7.965, 4.67, -7.8], [-2.027, 1.168, -7.795], [-3.977, 4.722, -7.777], [-10.023, 1.148, -7.776], [-8.012, -2.308, -7.769], [-5.942, 8.115, -7.751], [-8.027, -2.317, -5.325], [-10.033, 1.158, -5.325], [-6.02, 8.11, -5.325], [-6.02, 1.158, -5.325], [-8.027, 4.634, -5.325], [-2.007, 8.11, -5.325], [-2.007, 1.158, -5.325], [-4.013, 4.634, -5.325], [-6.02, -1.158, -4.506], [-8.027, 2.317, -4.506], [-4.013, 9.268, -4.506], [-4.013, 2.317, -4.506], [-6.02, 5.793, -4.506], [-10.033, 5.793, -4.506], [-10.033, -1.158, -4.506], [-2.007, 5.793, -4.506], [-6.02, -1.158, -2.048], [-8.027, 2.317, -2.048], [-4.013, 9.268, -2.048], [-4.013, 2.317, -2.048], [-6.02, 5.793, -2.048], [-10.033, 5.793, -2.048], [-10.033, -1.158, -2.048], [-2.007, 5.793, -2.048], [-4.013, 0.0, -1.229], [-6.02, 3.476, -1.229], [-2.007, 10.427, -1.229], [-2.007, 3.476, -1.229], [-4.013, 6.951, -1.229], [-8.027, 6.951, -1.229], [-8.027, 0.0, -1.229], [-10.033, 3.476, -1.229], [-4.013, 0.0, 1.229], [-6.02, 3.476, 1.229], [-2.007, 10.427, 1.229], [-2.007, 3.476, 1.229], [-4.013, 6.951, 1.229], [-8.027, 6.951, 1.229], [-8.027, 0.0, 1.229], [-10.033, 3.476, 1.229], [-2.007, 1.158, 2.048], [-4.013, 4.634, 2.048], [-8.027, -2.317, 2.048], [-10.033, 1.158, 2.048], [-2.007, 8.11, 2.048], [-6.02, 8.11, 2.048], [-6.02, 1.158, 2.048], [-8.027, 4.634, 2.048], [-2.007, 1.158, 4.506], [-4.013, 4.634, 4.506], [-8.027, -2.317, 4.506], [-10.033, 1.158, 4.506], [-2.007, 8.11, 4.506], [-6.02, 8.11, 4.506], [-6.02, 1.158, 4.506], [-8.027, 4.634, 4.506], [-10.033, -1.158, 5.325], [-2.007, 5.793, 5.325], [-6.02, -1.158, 5.325], [-8.027, 2.317, 5.325], [-10.033, 5.793, 5.325], [-4.013, 9.268, 5.325], [-4.013, 2.317, 5.325], [-6.02, 5.793, 5.325], [-6.074, -1.068, 7.751], [-4.038, 9.262, 7.753], [-7.961, 2.428, 7.782], [-9.971, -1.236, 7.808], [-4.01, 2.333, 7.804], [-6.055, 5.897, 7.798], [-1.974, 5.777, 7.82], [-10.015, 5.795, 7.817], [-4.052, -0.007, 8.562], [-8.05, 0.132, 8.562], [-2.035, 10.302, 8.653], [-1.933, 3.298, 8.684], [-8.059, 7.14, 8.689], [-4.062, 7.007, 8.745], [-5.918, 3.611, 8.749], [-9.985, 3.45, 8.786], [-7.991, 5.19, 10.616], [-2.43, 5.256, 10.695], [-8.142, 0.864, 10.932], [-4.36, -0.26, 10.99], [-2.41, 9.418, 10.993], [-1.426, 2.683, 11.324], [-5.35, 3.875, 11.294], [-4.064, 7.433, 11.378], [-9.717, 2.814, 11.394], [-6.623, 7.727, 11.624], [-5.91, 1.488, 11.747], [-10.208, 6.763, 11.81], [-9.036, -1.219, 11.818], [-2.147, 0.458, 11.83], [-11.217, 4.329, 13.604], [-3.691, 2.061, 13.718], [-7.466, 3.126, 13.711], [-10.533, 0.8, 13.729], [-4.508, 5.539, 13.71], [-6.819, -0.36, 13.831], [-5.026, 8.978, 13.908], [-8.162, 6.648, 13.978], [-9.975, -2.698, 14.004], [-2.385, 5.797, 14.76], [-8.561, 1.154, 14.876], [-9.276, 4.574, 14.888], [-5.485, 3.522, 14.893], [-4.786, 0.028, 14.924], [-1.719, 2.372, 14.951], [-2.965, 9.158, 14.966], [-6.133, 6.944, 15.026], [-7.941, -2.313, 15.081], [-1.346, 5.931, 15.543], [-4.426, 3.694, 15.637], [-7.516, 1.329, 15.649], [-3.728, 0.21, 15.676], [-8.242, 4.754, 15.673], [-1.904, 9.339, 15.709], [-0.661, 2.523, 15.704], [-5.033, 7.112, 15.711], [-6.836, -2.128, 15.754], [-8.62, -0.647, 16.928], [-1.697, 0.486, 16.946], [-5.483, 1.671, 16.883], [-9.299, 2.785, 16.859], [-2.379, 3.99, 16.896], [-6.177, 5.13, 16.91], [-9.936, 6.271, 16.967], [-2.99, 7.419, 16.905], [-6.791, 8.616, 16.946], [-6.555, -0.301, 18.26], [-9.675, -2.641, 18.267], [-3.434, 2.011, 18.245], [-7.246, 3.14, 18.244], [-10.362, 0.86, 18.253], [-4.108, 5.457, 18.267], [-7.878, 6.622, 18.278], [-10.984, 4.27, 18.269], [-4.739, 8.943, 18.27], [-5.483, -0.152, 18.954], [-8.609, -2.476, 18.968], [-2.373, 2.159, 18.956], [-6.185, 3.309, 18.95], [-9.3, 1.005, 18.963], [-3.045, 5.627, 18.971], [-6.81, 6.794, 18.974], [-9.932, 4.46, 18.982], [-3.674, 9.098, 18.973], [-10.354, -0.981, 20.258], [-3.429, 0.172, 20.26], [-7.231, 1.332, 20.252], [-11.014, 2.496, 20.272], [-4.11, 3.643, 20.256], [-7.878, 4.812, 20.273], [-11.672, 5.967, 20.278], [-4.764, 7.127, 20.264], [-6.557, -2.137, 20.256], [-8.303, -0.632, 21.549], [-1.373, 0.517, 21.567], [-5.163, 1.662, 21.548], [-8.941, 2.834, 21.567], [-2.044, 3.987, 21.564], [-5.809, 5.133, 21.569], [-9.619, 6.31, 21.564], [-2.728, 7.47, 21.573], [-6.513, 8.623, 21.554], [-7.243, -0.463, 22.256], [-0.305, 0.685, 22.264], [-4.103, 1.825, 22.258], [-7.869, 2.977, 22.264], [-0.983, 4.169, 22.268], [-4.747, 5.293, 22.276], [-8.548, 6.462, 22.26], [-1.664, 7.631, 22.274], [-5.456, 8.788, 22.267], [-2.05, 2.186, 23.62], [-5.198, -0.151, 23.595], [-8.954, 1.032, 23.63], [-2.688, 5.66, 23.634], [-5.81, 3.3, 23.633], [-9.645, 4.48, 23.593], [-3.428, 9.141, 23.624], [-6.489, 6.778, 23.59], [-8.259, -2.438, 23.588]]}, "structure_relaxed_in_r2scan": {"lattice_angstrom": [[-2.007, 10.427, 0.0], [-10.033, -3.476, 0.0], [-1.671, 0.986, 41.238]], "species": ["C", "C", "C", "C", "C", "C", "C", "C", "C", "C", "C", "C", "C", "C", "C", "C", "C", "C", "Y", "Y", "Y", "Y", "Y", "Y", "Y", "Y", "Y", "Ge", "Ge", "Ge", "Ge", "Ge", "Ge", "Ge", "Ge", "Ge", "Ge", "Ge", "Ge", "Ge", "Ge", "Ge", "Y", "Y", "Ge", "Ge", "Ge", "Ge", "Ge", "Ge", "Ge", "Ge", "Ge", "Ge", "Ge", "Ge", "Ge", "Ge", "Ge", "Ge", "Ge", "Ge", "Ge", "Ge", "Ge", "Ge", "Ge", "Ge", "Ge", "Ge", "Ge", "Ge", "Ge", "Ge", "Ge", "Ge", "Ge", "Ge", "Ge", "Ge", "Ge", "Ge", "Ge", "Ge", "Ge", "Ge", "Ge", "Ge", "Ge", "Ge", "Ge", "Ge", "Ge", "Ge", "Ge", "Ge", "Ge", "Ge", "Ge", "Ge", "Ge", "Ge", "Ge", "Ge", "Ge", "Ge", "Ge", "Ge", "Ge", "Ge", "Ge", "Ge", "Ge", "Ge", "Ge", "Ge", "Ge", "Ge", "Ge", "Ge", "Ge", "Ge", "Ge", "Ge", "Ge", "Ge", "Ge", "Ge", "Ge", "Ge", "Ge", "Ge", "Ge", "Ge", "Ge", "Ge", "Ge", "Ge", "Ge", "Ge", "Y", "Y", "Ge", "Ge", "Ge", "Ge", "Ge", "Ge", "Ge", "Ge", "Ge", "Ge", "Ge", "Ge", "Y", "Y", "Y", "Y", "Y", "Y", "Y", "Y", "Y", "C", "C", "C", "C", "C", "C", "C", "C", "C", "C", "C", "C", "C", "C", "C", "C", "C", "C", "Y", "Y", "Y", "Y", "Y", "Y", "Y", "Y", "Y", "C", "C", "C", "C", "C", "C", "C", "C", "C", "C", "C", "C", "C", "C", "C", "C", "C", "C", "Y", "Y", "Y", "Y", "Y", "Y", "Y", "Y", "Y", "C", "C", "C", "C", "C", "C", "C", "C", "C", "C", "C", "C", "C", "C", "C", "C", "C", "C", "Y", "Y", "Y", "Y", "Y", "Y", "Y", "Y", "Y"], "cartesian_positions_angstrom": [[-8.371, -1.925, -16.47], [-6.531, 7.289, -16.44], [-9.734, 5.0, -16.445], [-5.932, 3.742, -16.446], [-2.791, 6.129, -16.425], [-2.077, 2.66, -16.391], [-3.541, 9.628, -16.392], [-9.013, 1.548, -16.385], [-5.246, 0.334, -16.345], [-8.619, 5.146, -15.784], [-7.304, -1.764, -15.712], [-1.733, 6.346, -15.687], [-4.863, 3.88, -15.708], [-5.47, 7.449, -15.682], [-0.999, 2.843, -15.656], [-2.474, 9.818, -15.661], [-7.988, 1.702, -15.582], [-4.196, 0.491, -15.588], [-10.437, 6.694, -14.705], [-6.584, 5.426, -14.66], [-2.863, 4.289, -14.624], [-5.35, -1.609, -14.52], [-9.778, 3.224, -14.518], [-9.026, -0.294, -14.498], [-2.175, 0.889, -14.456], [-3.508, 7.775, -14.448], [-5.985, 1.966, -14.376], [-8.279, 6.405, -12.603], [-4.175, 5.773, -12.38], [-7.681, 3.821, -12.375], [-4.448, 9.362, -12.217], [-1.433, 5.359, -12.27], [-10.698, 5.308, -12.226], [-6.437, -0.298, -12.272], [-3.872, 2.429, -12.135], [-10.123, -1.488, -12.066], [-8.515, 0.467, -11.176], [-5.564, 3.92, -11.142], [-4.265, 0.216, -11.139], [-2.398, 10.154, -11.065], [-1.884, 3.296, -11.047], [-9.822, 3.35, -11.067], [-5.975, 7.313, -10.923], [-7.706, -2.502, -10.761], [-3.973, 6.94, -8.821], [-8.06, 0.023, -8.705], [-5.931, 3.531, -8.655], [-4.042, -0.013, -8.638], [-7.944, 6.954, -8.649], [-2.026, 10.359, -8.589], [-2.005, 3.481, -8.586], [-9.973, 3.466, -8.583], [-6.031, 1.18, -7.838], [-2.024, 8.044, -7.801], [-7.966, 4.657, -7.8], [-2.016, 1.153, -7.798], [-3.983, 4.707, -7.773], [-10.022, 1.139, -7.776], [-7.988, -2.328, -7.771], [-5.942, 8.089, -7.748], [-8.027, -2.317, -5.325], [-10.033, 1.158, -5.325], [-6.02, 8.11, -5.325], [-6.02, 1.158, -5.325], [-8.027, 4.634, -5.325], [-2.007, 8.11, -5.325], [-2.007, 1.158, -5.325], [-4.013, 4.634, -5.325], [-6.02, -1.158, -4.506], [-8.027, 2.317, -4.506], [-4.013, 9.268, -4.506], [-4.013, 2.317, -4.506], [-6.02, 5.793, -4.506], [-10.033, 5.793, -4.506], [-10.033, -1.158, -4.506], [-2.007, 5.793, -4.506], [-6.02, -1.158, -2.048], [-8.027, 2.317, -2.048], [-4.013, 9.268, -2.048], [-4.013, 2.317, -2.048], [-6.02, 5.793, -2.048], [-10.033, 5.793, -2.048], [-10.033, -1.158, -2.048], [-2.007, 5.793, -2.048], [-4.013, 0.0, -1.229], [-6.02, 3.476, -1.229], [-2.007, 10.427, -1.229], [-2.007, 3.476, -1.229], [-4.013, 6.951, -1.229], [-8.027, 6.951, -1.229], [-8.027, 0.0, -1.229], [-10.033, 3.476, -1.229], [-4.013, 0.0, 1.229], [-6.02, 3.476, 1.229], [-2.007, 10.427, 1.229], [-2.007, 3.476, 1.229], [-4.013, 6.951, 1.229], [-8.027, 6.951, 1.229], [-8.027, 0.0, 1.229], [-10.033, 3.476, 1.229], [-2.007, 1.158, 2.048], [-4.013, 4.634, 2.048], [-8.027, -2.317, 2.048], [-10.033, 1.158, 2.048], [-2.007, 8.11, 2.048], [-6.02, 8.11, 2.048], [-6.02, 1.158, 2.048], [-8.027, 4.634, 2.048], [-2.007, 1.158, 4.506], [-4.013, 4.634, 4.506], [-8.027, -2.317, 4.506], [-10.033, 1.158, 4.506], [-2.007, 8.11, 4.506], [-6.02, 8.11, 4.506], [-6.02, 1.158, 4.506], [-8.027, 4.634, 4.506], [-10.033, -1.158, 5.325], [-2.007, 5.793, 5.325], [-6.02, -1.158, 5.325], [-8.027, 2.317, 5.325], [-10.033, 5.793, 5.325], [-4.013, 9.268, 5.325], [-4.013, 2.317, 5.325], [-6.02, 5.793, 5.325], [-6.072, -1.074, 7.742], [-4.026, 9.272, 7.747], [-7.978, 2.419, 7.783], [-9.99, -1.225, 7.811], [-4.018, 2.333, 7.792], [-6.086, 5.888, 7.798], [-2.001, 5.776, 7.821], [-10.022, 5.792, 7.84], [-4.046, -0.008, 8.533], [-8.051, 0.121, 8.543], [-2.037, 10.314, 8.676], [-1.961, 3.31, 8.666], [-8.078, 7.152, 8.698], [-4.088, 7.008, 8.7], [-5.916, 3.594, 8.746], [-9.996, 3.43, 8.797], [-7.952, 5.197, 10.583], [-2.364, 5.306, 10.698], [-8.113, 0.844, 10.907], [-4.324, -0.255, 10.952], [-2.434, 9.387, 11.008], [-1.402, 2.69, 11.246], [-5.321, 3.856, 11.281], [-4.136, 7.378, 11.284], [-9.663, 2.821, 11.368], [-6.664, 7.761, 11.596], [-5.887, 1.48, 11.721], [-10.196, 6.724, 11.811], [-9.071, -1.234, 11.77], [-2.143, 0.486, 11.83], [-11.18, 4.334, 13.666], [-3.675, 2.084, 13.757], [-7.444, 3.145, 13.702], [-10.538, 0.816, 13.736], [-4.472, 5.56, 13.701], [-6.8, -0.352, 13.809], [-5.031, 9.005, 13.908], [-8.14, 6.647, 13.983], [-9.947, -2.704, 14.017], [-2.394, 5.803, 14.807], [-8.541, 1.146, 14.878], [-9.251, 4.587, 14.921], [-5.468, 3.536, 14.889], [-4.775, 0.041, 14.937], [-1.682, 2.391, 14.967], [-2.974, 9.175, 14.97], [-6.108, 6.965, 15.05], [-7.921, -2.319, 15.11], [-1.319, 5.926, 15.554], [-4.419, 3.686, 15.657], [-7.506, 1.331, 15.665], [-3.734, 0.218, 15.718], [-8.212, 4.77, 15.697], [-1.92, 9.35, 15.736], [-0.637, 2.521, 15.739], [-5.022, 7.138, 15.75], [-6.817, -2.126, 15.772], [-8.601, -0.629, 16.961], [-1.694, 0.481, 16.97], [-5.472, 1.674, 16.894], [-9.288, 2.785, 16.845], [-2.377, 3.998, 16.911], [-6.148, 5.13, 16.919], [-9.946, 6.261, 16.975], [-2.965, 7.418, 16.904], [-6.771, 8.629, 16.98], [-6.545, -0.303, 18.272], [-9.676, -2.647, 18.287], [-3.434, 2.009, 18.261], [-7.247, 3.147, 18.248], [-10.363, 0.854, 18.264], [-4.098, 5.452, 18.269], [-7.882, 6.623, 18.283], [-10.974, 4.262, 18.276], [-4.735, 8.942, 18.294], [-5.473, -0.151, 18.968], [-8.605, -2.475, 18.979], [-2.365, 2.153, 18.964], [-6.183, 3.31, 18.953], [-9.293, 1.004, 18.966], [-3.037, 5.626, 18.977], [-6.81, 6.79, 18.974], [-9.921, 4.462, 18.988], [-3.661, 9.098, 18.986], [-10.351, -0.985, 20.259], [-3.427, 0.169, 20.263], [-7.225, 1.33, 20.251], [-11.004, 2.492, 20.254], [-4.106, 3.638, 20.254], [-7.873, 4.815, 20.266], [-11.661, 5.963, 20.273], [-4.758, 7.124, 20.253], [-6.554, -2.14, 20.256], [-8.299, -0.637, 21.541], [-1.374, 0.503, 21.564], [-5.168, 1.659, 21.548], [-8.937, 2.831, 21.56], [-2.045, 3.976, 21.555], [-5.807, 5.123, 21.559], [-9.613, 6.307, 21.551], [-2.726, 7.461, 21.558], [-6.512, 8.609, 21.544], [-7.233, -0.468, 22.24], [-0.302, 0.679, 22.252], [-4.1, 1.821, 22.248], [-7.865, 2.975, 22.256], [-0.977, 4.164, 22.249], [-4.738, 5.285, 22.255], [-8.538, 6.458, 22.243], [-1.66, 7.633, 22.255], [-5.45, 8.773, 22.25], [-2.056, 2.172, 23.612], [-5.193, -0.166, 23.595], [-8.964, 1.02, 23.62], [-2.683, 5.646, 23.597], [-5.804, 3.284, 23.63], [-9.638, 4.471, 23.57], [-3.44, 9.135, 23.606], [-6.488, 6.764, 23.573], [-8.265, -2.447, 23.566]]}}, {"contact_face": "(101)", "contact_strains_percent": [-1.9, -4.5], "area_angstrom2": 111.6, "formula": "C72Ge122Y48", "electron_barrier_eV": 0.37, "hole_barrier_eV": 0.28, "interface_energy_J_per_m2": -0.07, "depth_of_the_deepest_atom_whose_bonding_differs_from_the_bulks_angstrom": 4.1, "k_mesh": [4, 4, 1], "largest_force_eV_per_angstrom": 0.087, "relaxation_settled": true, "thickest_mixed_layer_angstrom": 1.3, "contact_atoms": 120, "contact_atoms_over_3.6_angstrom_from_the_semiconductors": 94, "structure_from_the_learned_potential": {"lattice_angstrom": [[-2.007, 10.427, 0.0], [-10.033, -3.476, 0.0], [-3.558, -3.425, 40.864]], "species": ["C", "C", "C", "C", "C", "C", "C", "C", "C", "C", "C", "C", "C", "C", "C", "C", "C", "C", "Y", "Y", "Y", "Y", "Y", "Y", "Y", "Y", "Y", "Ge", "Ge", "Ge", "Ge", "Ge", "Ge", "Ge", "Ge", "Ge", "Ge", "Ge", "Ge", "Ge", "Ge", "Y", "Ge", "Ge", "Ge", "Ge", "Ge", "Ge", "Ge", "Ge", "Ge", "Ge", "Ge", "Ge", "Ge", "Ge", "Ge", "Ge", "Ge", "Ge", "Ge", "Ge", "Ge", "Ge", "Ge", "Ge", "Ge", "Ge", "Ge", "Ge", "Ge", "Ge", "Ge", "Ge", "Ge", "Ge", "Ge", "Ge", "Ge", "Ge", "Ge", "Ge", "Ge", "Ge", "Ge", "Ge", "Ge", "Ge", "Ge", "Ge", "Ge", "Ge", "Ge", "Ge", "Ge", "Ge", "Ge", "Ge", "Ge", "Ge", "Ge", "Ge", "Ge", "Ge", "Ge", "Ge", "Ge", "Ge", "Ge", "Ge", "Ge", "Ge", "Ge", "Ge", "Ge", "Ge", "Ge", "Ge", "Ge", "Ge", "Ge", "Ge", "Ge", "Ge", "Ge", "Ge", "Ge", "Ge", "Ge", "Ge", "Ge", "Ge", "Ge", "Ge", "Ge", "Ge", "Ge", "Ge", "Y", "Y", "Ge", "Ge", "Ge", "Ge", "Ge", "Ge", "Ge", "Ge", "Ge", "Ge", "Ge", "Ge", "Y", "Y", "Y", "Y", "Y", "Y", "Y", "Y", "Y", "C", "C", "C", "C", "C", "C", "C", "C", "C", "C", "C", "C", "C", "C", "C", "C", "C", "C", "Y", "Y", "Y", "Y", "Y", "Y", "Y", "Y", "Y", "C", "C", "C", "C", "C", "C", "C", "C", "C", "C", "C", "C", "C", "C", "C", "C", "C", "C", "Y", "Y", "Y", "Y", "Y", "Y", "Y", "Y", "Y", "C", "C", "C", "C", "C", "C", "C", "C", "C", "C", "C", "C", "C", "C", "C", "C", "C", "C", "Y", "Y", "Y", "Y", "Y", "Y", "Y", "Y", "Y"], "cartesian_positions_angstrom": [[-9.228, 6.056, -16.053], [-4.853, 1.472, -15.993], [-2.379, 7.199, -15.999], [-1.042, 0.31, -15.994], [-8.615, 2.608, -15.982], [-5.477, 4.989, -15.948], [-8.068, -0.961, -15.93], [-6.134, 8.397, -15.928], [-1.691, 3.734, -15.923], [-10.342, 5.87, -15.403], [-5.92, 1.28, -15.254], [-2.112, 0.19, -15.259], [-9.683, 2.445, -15.237], [-7.201, 8.2, -15.198], [-3.421, 7.062, -15.212], [-2.758, 3.559, -15.189], [-6.531, 4.852, -15.179], [-9.106, -1.17, -15.138], [-2.282, 9.093, -14.249], [-7.931, 0.862, -14.164], [-9.247, 7.809, -14.159], [-4.849, 3.319, -14.139], [-8.576, 4.423, -14.153], [-4.13, -0.142, -14.123], [-1.654, 5.555, -14.097], [-5.367, 6.826, -13.954], [-1.09, 2.062, -13.904], [-4.258, 9.064, -12.084], [-10.051, 0.7, -12.03], [-10.217, 5.789, -12.034], [-6.208, -1.023, -11.975], [-7.364, 2.724, -11.958], [-3.872, 5.314, -11.918], [-3.744, 1.918, -11.844], [-0.213, 0.226, -11.434], [-7.962, 6.874, -11.442], [-9.676, 3.239, -11.299], [-2.176, 3.65, -11.024], [-7.871, 0.462, -10.941], [-5.361, 3.592, -10.924], [-4.087, -0.278, -10.913], [-2.353, 7.493, -10.745], [-0.054, 0.038, -8.836], [-8.034, 6.942, -8.856], [-9.999, 3.468, -8.7], [-4.123, 6.918, -8.711], [-2.026, 3.504, -8.564], [-8.028, 0.058, -8.54], [-5.915, 3.516, -8.533], [-4.03, -0.078, -8.501], [-8.033, -2.345, -7.891], [-8.009, 4.671, -7.851], [-2.055, 8.136, -7.808], [-2.01, 1.153, -7.81], [-6.074, 8.028, -7.77], [-10.052, 1.187, -7.769], [-5.998, 1.178, -7.758], [-3.976, 4.707, -7.709], [-8.027, -2.317, -5.325], [-10.033, 1.158, -5.325], [-6.02, 8.11, -5.325], [-6.02, 1.158, -5.325], [-8.027, 4.634, -5.325], [-2.007, 8.11, -5.325], [-2.007, 1.158, -5.325], [-4.013, 4.634, -5.325], [-6.02, -1.158, -4.506], [-8.027, 2.317, -4.506], [-4.013, 9.268, -4.506], [-4.013, 2.317, -4.506], [-6.02, 5.793, -4.506], [-10.033, 5.793, -4.506], [-10.033, -1.158, -4.506], [-2.007, 5.793, -4.506], [-6.02, -1.158, -2.048], [-8.027, 2.317, -2.048], [-4.013, 9.268, -2.048], [-4.013, 2.317, -2.048], [-6.02, 5.793, -2.048], [-10.033, 5.793, -2.048], [-10.033, -1.158, -2.048], [-2.007, 5.793, -2.048], [-4.013, 0.0, -1.229], [-6.02, 3.476, -1.229], [-2.007, 10.427, -1.229], [-2.007, 3.476, -1.229], [-4.013, 6.951, -1.229], [-8.027, 6.951, -1.229], [-8.027, 0.0, -1.229], [-10.033, 3.476, -1.229], [-4.013, 0.0, 1.229], [-6.02, 3.476, 1.229], [-2.007, 10.427, 1.229], [-2.007, 3.476, 1.229], [-4.013, 6.951, 1.229], [-8.027, 6.951, 1.229], [-8.027, 0.0, 1.229], [-10.033, 3.476, 1.229], [-2.007, 1.158, 2.048], [-4.013, 4.634, 2.048], [-8.027, -2.317, 2.048], [-10.033, 1.158, 2.048], [-2.007, 8.11, 2.048], [-6.02, 8.11, 2.048], [-6.02, 1.158, 2.048], [-8.027, 4.634, 2.048], [-2.007, 1.158, 4.506], [-4.013, 4.634, 4.506], [-8.027, -2.317, 4.506], [-10.033, 1.158, 4.506], [-2.007, 8.11, 4.506], [-6.02, 8.11, 4.506], [-6.02, 1.158, 4.506], [-8.027, 4.634, 4.506], [-10.033, -1.158, 5.325], [-2.007, 5.793, 5.325], [-6.02, -1.158, 5.325], [-8.027, 2.317, 5.325], [-10.033, 5.793, 5.325], [-4.013, 9.268, 5.325], [-4.013, 2.317, 5.325], [-6.02, 5.793, 5.325], [-10.074, -1.155, 7.748], [-3.963, 9.337, 7.744], [-1.94, 5.836, 7.746], [-4.041, 2.339, 7.792], [-8.114, 2.359, 7.801], [-5.987, -1.152, 7.809], [-6.034, 5.788, 7.812], [-9.94, 5.784, 7.844], [-8.067, -0.011, 8.488], [-6.078, 3.435, 8.638], [-4.041, 6.969, 8.618], [-2.038, 3.41, 8.721], [-9.86, -3.386, 8.716], [-4.013, 0.066, 8.719], [-7.95, 7.005, 8.759], [-9.992, 3.545, 8.924], [-2.148, 5.94, 10.599], [-3.714, 9.221, 10.592], [-8.425, -0.56, 10.825], [-6.476, 3.143, 11.097], [-2.295, 2.844, 11.272], [-7.464, 7.133, 11.271], [-3.91, 0.497, 11.26], [-9.474, -2.986, 11.419], [-4.93, 6.865, 11.703], [-8.324, 4.823, 11.592], [-10.945, 4.889, 11.681], [-6.365, 0.58, 11.694], [-10.095, 1.018, 11.815], [-4.36, 4.356, 11.882], [-4.604, -1.474, 13.608], [-1.546, 0.869, 13.68], [-9.292, 3.124, 13.805], [-9.735, 6.592, 13.781], [-8.426, -0.29, 13.844], [-5.3, 2.069, 13.882], [-2.936, 7.775, 13.92], [-6.156, 5.418, 13.99], [-2.229, 4.265, 13.997], [-6.621, -1.808, 14.839], [-3.545, 0.504, 14.855], [-11.801, 6.367, 14.923], [-4.962, 7.479, 15.008], [-7.364, 1.746, 14.954], [-10.434, -0.722, 14.967], [-11.223, 2.822, 15.026], [-8.146, 5.104, 15.077], [-4.233, 4.003, 15.142], [-2.829, 9.649, 15.657], [-4.595, 0.337, 15.625], [-6.056, 7.31, 15.697], [-7.636, -1.965, 15.652], [-8.426, 1.523, 15.684], [-1.479, 2.6, 15.696], [-9.242, 4.947, 15.756], [-5.353, 3.835, 15.791], [-2.243, 6.155, 15.792], [-4.275, 5.824, 17.001], [-10.456, 1.16, 16.946], [-7.413, 3.486, 16.965], [-3.529, 2.317, 16.945], [-9.74, -2.3, 16.907], [-6.636, 0.033, 16.905], [-4.906, 9.295, 16.891], [-11.234, 4.644, 17.011], [-8.061, 6.952, 16.968], [-6.333, 5.477, 18.321], [-2.48, 4.295, 18.296], [-9.451, 3.139, 18.309], [-5.605, 1.976, 18.275], [-1.781, 0.83, 18.275], [-8.708, -0.324, 18.267], [-4.955, -1.467, 18.269], [-3.251, 7.817, 18.334], [-10.111, 6.638, 18.31], [-7.402, 5.304, 19.016], [-3.553, 4.149, 18.989], [-10.518, 2.988, 19.011], [-6.675, 1.831, 18.975], [-2.848, 0.673, 18.976], [-9.765, -0.481, 18.985], [-6.005, -1.644, 18.99], [-4.311, 7.636, 19.037], [-11.166, 6.466, 19.024], [-2.521, 6.132, 20.315], [-8.726, 1.506, 20.287], [-5.611, 3.807, 20.273], [-1.801, 2.658, 20.287], [-8.072, -1.975, 20.3], [-4.929, 0.337, 20.272], [-3.184, 9.607, 20.318], [-9.436, 4.965, 20.313], [-6.35, 7.28, 20.328], [-4.582, 5.778, 21.588], [-10.786, 1.175, 21.592], [-7.653, 3.475, 21.581], [-3.875, 2.302, 21.576], [-10.133, -2.301, 21.613], [-7.002, 0.012, 21.58], [-5.253, 9.278, 21.601], [-11.475, 4.636, 21.613], [-8.419, 6.95, 21.631], [-5.653, 5.621, 22.284], [-1.822, 4.478, 22.285], [-8.711, 3.329, 22.296], [-4.934, 2.129, 22.285], [-1.155, 0.997, 22.325], [-8.061, -0.137, 22.295], [-4.312, -1.312, 22.302], [-2.513, 7.954, 22.305], [-9.478, 6.782, 22.342], [-10.736, 3.005, 23.658], [-6.99, 1.82, 23.65], [-3.889, 4.115, 23.614], [-10.127, -0.469, 23.647], [-6.355, -1.637, 23.661], [-3.22, 0.643, 23.664], [-11.539, 6.439, 23.707], [-7.686, 5.299, 23.646], [-4.564, 7.592, 23.609]]}, "structure_relaxed_in_r2scan": {"lattice_angstrom": [[-2.007, 10.427, 0.0], [-10.033, -3.476, 0.0], [-3.556, -3.421, 40.836]], "species": ["C", "C", "C", "C", "C", "C", "C", "C", "C", "C", "C", "C", "C", "C", "C", "C", "C", "C", "Y", "Y", "Y", "Y", "Y", "Y", "Y", "Y", "Y", "Ge", "Ge", "Ge", "Ge", "Ge", "Ge", "Ge", "Ge", "Ge", "Ge", "Ge", "Ge", "Ge", "Ge", "Y", "Ge", "Ge", "Ge", "Ge", "Ge", "Ge", "Ge", "Ge", "Ge", "Ge", "Ge", "Ge", "Ge", "Ge", "Ge", "Ge", "Ge", "Ge", "Ge", "Ge", "Ge", "Ge", "Ge", "Ge", "Ge", "Ge", "Ge", "Ge", "Ge", "Ge", "Ge", "Ge", "Ge", "Ge", "Ge", "Ge", "Ge", "Ge", "Ge", "Ge", "Ge", "Ge", "Ge", "Ge", "Ge", "Ge", "Ge", "Ge", "Ge", "Ge", "Ge", "Ge", "Ge", "Ge", "Ge", "Ge", "Ge", "Ge", "Ge", "Ge", "Ge", "Ge", "Ge", "Ge", "Ge", "Ge", "Ge", "Ge", "Ge", "Ge", "Ge", "Ge", "Ge", "Ge", "Ge", "Ge", "Ge", "Ge", "Ge", "Ge", "Ge", "Ge", "Ge", "Ge", "Ge", "Ge", "Ge", "Ge", "Ge", "Ge", "Ge", "Ge", "Ge", "Ge", "Ge", "Ge", "Y", "Y", "Ge", "Ge", "Ge", "Ge", "Ge", "Ge", "Ge", "Ge", "Ge", "Ge", "Ge", "Ge", "Y", "Y", "Y", "Y", "Y", "Y", "Y", "Y", "Y", "C", "C", "C", "C", "C", "C", "C", "C", "C", "C", "C", "C", "C", "C", "C", "C", "C", "C", "Y", "Y", "Y", "Y", "Y", "Y", "Y", "Y", "Y", "C", "C", "C", "C", "C", "C", "C", "C", "C", "C", "C", "C", "C", "C", "C", "C", "C", "C", "Y", "Y", "Y", "Y", "Y", "Y", "Y", "Y", "Y", "C", "C", "C", "C", "C", "C", "C", "C", "C", "C", "C", "C", "C", "C", "C", "C", "C", "C", "Y", "Y", "Y", "Y", "Y", "Y", "Y", "Y", "Y"], "cartesian_positions_angstrom": [[-9.227, 6.054, -16.053], [-4.839, 1.477, -15.986], [-2.353, 7.218, -16.022], [-1.049, 0.288, -15.999], [-8.608, 2.604, -15.983], [-5.482, 4.981, -15.951], [-8.049, -0.962, -15.93], [-6.147, 8.402, -15.942], [-1.696, 3.74, -15.959], [-10.346, 5.874, -15.414], [-5.914, 1.288, -15.263], [-2.122, 0.186, -15.265], [-9.677, 2.422, -15.248], [-7.209, 8.202, -15.209], [-3.404, 7.097, -15.241], [-2.75, 3.59, -15.194], [-6.538, 4.827, -15.185], [-9.096, -1.164, -15.14], [-2.281, 9.093, -14.23], [-7.908, 0.836, -14.146], [-9.242, 7.808, -14.148], [-4.816, 3.332, -14.126], [-8.567, 4.404, -14.128], [-4.122, -0.148, -14.116], [-1.668, 5.566, -14.12], [-5.307, 6.828, -13.973], [-1.092, 2.076, -13.93], [-4.301, 9.044, -12.05], [-10.067, 0.733, -12.013], [-10.209, 5.768, -11.993], [-6.226, -1.023, -11.966], [-7.398, 2.726, -11.934], [-3.864, 5.293, -11.893], [-3.746, 1.893, -11.849], [-0.223, 0.224, -11.432], [-7.95, 6.879, -11.411], [-9.697, 3.261, -11.204], [-2.174, 3.606, -11.01], [-7.877, 0.461, -10.933], [-5.371, 3.571, -10.918], [-4.123, -0.282, -10.897], [-2.373, 7.517, -10.731], [-0.049, 0.038, -8.827], [-8.039, 6.951, -8.83], [-10.012, 3.478, -8.636], [-4.144, 6.927, -8.702], [-2.046, 3.495, -8.546], [-8.04, 0.059, -8.53], [-5.925, 3.506, -8.523], [-4.037, -0.069, -8.486], [-8.037, -2.34, -7.894], [-8.008, 4.675, -7.846], [-2.069, 8.136, -7.804], [-2.008, 1.146, -7.81], [-6.075, 8.041, -7.758], [-10.064, 1.181, -7.767], [-6.01, 1.173, -7.756], [-3.988, 4.711, -7.707], [-8.027, -2.317, -5.325], [-10.033, 1.158, -5.325], [-6.02, 8.11, -5.325], [-6.02, 1.158, -5.325], [-8.027, 4.634, -5.325], [-2.007, 8.11, -5.325], [-2.007, 1.158, -5.325], [-4.013, 4.634, -5.325], [-6.02, -1.158, -4.506], [-8.027, 2.317, -4.506], [-4.013, 9.268, -4.506], [-4.013, 2.317, -4.506], [-6.02, 5.793, -4.506], [-10.033, 5.793, -4.506], [-10.033, -1.158, -4.506], [-2.007, 5.793, -4.506], [-6.02, -1.158, -2.048], [-8.027, 2.317, -2.048], [-4.013, 9.268, -2.048], [-4.013, 2.317, -2.048], [-6.02, 5.793, -2.048], [-10.033, 5.793, -2.048], [-10.033, -1.158, -2.048], [-2.007, 5.793, -2.048], [-4.013, 0.0, -1.229], [-6.02, 3.476, -1.229], [-2.007, 10.427, -1.229], [-2.007, 3.476, -1.229], [-4.013, 6.951, -1.229], [-8.027, 6.951, -1.229], [-8.027, 0.0, -1.229], [-10.033, 3.476, -1.229], [-4.013, 0.0, 1.229], [-6.02, 3.476, 1.229], [-2.007, 10.427, 1.229], [-2.007, 3.476, 1.229], [-4.013, 6.951, 1.229], [-8.027, 6.951, 1.229], [-8.027, 0.0, 1.229], [-10.033, 3.476, 1.229], [-2.007, 1.158, 2.048], [-4.013, 4.634, 2.048], [-8.027, -2.317, 2.048], [-10.033, 1.158, 2.048], [-2.007, 8.11, 2.048], [-6.02, 8.11, 2.048], [-6.02, 1.158, 2.048], [-8.027, 4.634, 2.048], [-2.007, 1.158, 4.506], [-4.013, 4.634, 4.506], [-8.027, -2.317, 4.506], [-10.033, 1.158, 4.506], [-2.007, 8.11, 4.506], [-6.02, 8.11, 4.506], [-6.02, 1.158, 4.506], [-8.027, 4.634, 4.506], [-10.033, -1.158, 5.325], [-2.007, 5.793, 5.325], [-6.02, -1.158, 5.325], [-8.027, 2.317, 5.325], [-10.033, 5.793, 5.325], [-4.013, 9.268, 5.325], [-4.013, 2.317, 5.325], [-6.02, 5.793, 5.325], [-10.065, -1.149, 7.754], [-3.968, 9.335, 7.743], [-1.926, 5.826, 7.746], [-4.029, 2.329, 7.798], [-8.097, 2.367, 7.788], [-5.989, -1.174, 7.795], [-6.026, 5.803, 7.821], [-9.951, 5.765, 7.854], [-8.044, 0.007, 8.447], [-6.056, 3.444, 8.631], [-4.011, 6.979, 8.554], [-2.03, 3.4, 8.733], [-9.852, -3.378, 8.732], [-4.022, 0.043, 8.674], [-7.96, 6.994, 8.758], [-9.972, 3.518, 8.921], [-2.147, 5.974, 10.594], [-3.731, 9.199, 10.588], [-8.419, -0.508, 10.782], [-6.436, 3.126, 11.1], [-2.187, 2.873, 11.286], [-7.48, 7.136, 11.282], [-3.958, 0.382, 11.186], [-9.509, -2.927, 11.452], [-4.936, 6.858, 11.673], [-8.322, 4.783, 11.567], [-10.965, 4.896, 11.722], [-6.358, 0.567, 11.681], [-10.023, 1.149, 11.761], [-4.314, 4.377, 11.864], [-4.641, -1.462, 13.626], [-1.586, 0.842, 13.644], [-9.319, 3.131, 13.844], [-9.74, 6.6, 13.777], [-8.443, -0.318, 13.788], [-5.296, 2.067, 13.861], [-2.96, 7.755, 13.878], [-6.153, 5.427, 13.968], [-2.216, 4.259, 13.971], [-6.65, -1.796, 14.865], [-3.572, 0.508, 14.858], [-11.801, 6.336, 14.93], [-4.966, 7.48, 15.02], [-7.364, 1.71, 14.957], [-10.432, -0.725, 14.958], [-11.248, 2.813, 15.057], [-8.139, 5.125, 15.093], [-4.227, 3.99, 15.144], [-2.83, 9.641, 15.661], [-4.602, 0.345, 15.662], [-6.047, 7.296, 15.726], [-7.677, -1.97, 15.66], [-8.418, 1.512, 15.702], [-1.46, 2.607, 15.714], [-9.224, 4.945, 15.79], [-5.353, 3.832, 15.785], [-2.264, 6.13, 15.816], [-4.3, 5.808, 17.02], [-10.459, 1.151, 16.977], [-7.422, 3.483, 16.988], [-3.529, 2.306, 16.954], [-9.756, -2.307, 16.921], [-6.646, 0.023, 16.911], [-4.924, 9.299, 16.879], [-11.228, 4.635, 17.019], [-8.072, 6.95, 16.967], [-6.342, 5.472, 18.329], [-2.481, 4.296, 18.301], [-9.448, 3.134, 18.315], [-5.598, 1.989, 18.278], [-1.787, 0.822, 18.276], [-8.701, -0.33, 18.273], [-4.948, -1.474, 18.277], [-3.252, 7.815, 18.334], [-10.109, 6.634, 18.312], [-7.41, 5.3, 19.027], [-3.552, 4.143, 18.999], [-10.519, 2.983, 19.016], [-6.668, 1.83, 18.978], [-2.859, 0.674, 18.974], [-9.765, -0.484, 18.986], [-6.006, -1.652, 18.987], [-4.31, 7.625, 19.037], [-11.165, 6.456, 19.027], [-2.525, 6.126, 20.309], [-8.722, 1.505, 20.275], [-5.612, 3.812, 20.265], [-1.798, 2.662, 20.282], [-8.076, -1.981, 20.283], [-4.936, 0.332, 20.269], [-3.184, 9.603, 20.302], [-9.444, 4.959, 20.307], [-6.356, 7.277, 20.316], [-4.581, 5.778, 21.57], [-10.776, 1.179, 21.574], [-7.653, 3.476, 21.564], [-3.866, 2.306, 21.569], [-10.13, -2.302, 21.596], [-6.998, 0.006, 21.566], [-5.241, 9.279, 21.583], [-11.479, 4.629, 21.604], [-8.419, 6.953, 21.617], [-5.658, 5.623, 22.259], [-1.81, 4.479, 22.271], [-8.712, 3.327, 22.277], [-4.937, 2.13, 22.258], [-1.156, 0.995, 22.304], [-8.064, -0.134, 22.272], [-4.304, -1.32, 22.28], [-2.52, 7.943, 22.29], [-9.483, 6.787, 22.321], [-10.727, 3.003, 23.638], [-6.997, 1.831, 23.64], [-3.876, 4.122, 23.578], [-10.12, -0.459, 23.631], [-6.34, -1.626, 23.628], [-3.217, 0.638, 23.655], [-11.542, 6.444, 23.677], [-7.686, 5.304, 23.628], [-4.574, 7.601, 23.583]]}}, {"contact_face": "(101)", "contact_strains_percent": [-2.4, -5.5], "area_angstrom2": 97.6, "formula": "C64Ge109Y42", "electron_barrier_eV": 0.54, "hole_barrier_eV": 0.11, "interface_energy_J_per_m2": -0.09, "k_mesh": [4, 2, 1], "largest_force_eV_per_angstrom": 0.079, "relaxation_settled": true, "thickest_mixed_layer_angstrom": 1.8, "contact_atoms": 106, "contact_atoms_over_3.6_angstrom_from_the_semiconductors": 84, "structure_from_the_learned_potential": {"lattice_angstrom": [[0.0, 6.951, 0.0], [-14.047, -3.476, 0.0], [1.237, 1.339, 41.468]], "species": ["C", "C", "C", "C", "C", "C", "C", "C", "C", "C", "C", "C", "C", "C", "C", "C", "Y", "Y", "Y", "Y", "Y", "Y", "Y", "Y", "Ge", "Ge", "Ge", "Ge", "Ge", "Ge", "Ge", "Ge", "Ge", "Ge", "Y", "Ge", "Ge", "Ge", "Ge", "Ge", "Ge", "Ge", "Ge", "Ge", "Ge", "Ge", "Ge", "Ge", "Ge", "Ge", "Ge", "Ge", "Ge", "Ge", "Ge", "Ge", "Ge", "Ge", "Ge", "Ge", "Ge", "Ge", "Ge", "Ge", "Ge", "Ge", "Ge", "Ge", "Ge", "Ge", "Ge", "Ge", "Ge", "Ge", "Ge", "Ge", "Ge", "Ge", "Ge", "Ge", "Ge", "Ge", "Ge", "Ge", "Ge", "Ge", "Ge", "Ge", "Ge", "Ge", "Ge", "Ge", "Ge", "Ge", "Ge", "Ge", "Ge", "Ge", "Ge", "Ge", "Ge", "Ge", "Ge", "Ge", "Ge", "Ge", "Ge", "Ge", "Ge", "Ge", "Ge", "Ge", "Ge", "Ge", "Ge", "Ge", "Ge", "Ge", "Ge", "Ge", "Y", "Ge", "Ge", "Ge", "Ge", "Ge", "Ge", "Ge", "Ge", "Ge", "Ge", "Ge", "Ge", "Ge", "Ge", "Y", "Y", "Y", "Y", "Y", "Y", "Y", "Y", "C", "C", "C", "C", "C", "C", "C", "C", "C", "C", "C", "C", "C", "C", "C", "C", "Y", "Y", "Y", "Y", "Y", "Y", "Y", "Y", "C", "C", "C", "C", "C", "C", "C", "C", "C", "C", "C", "C", "C", "C", "C", "C", "Y", "Y", "Y", "Y", "Y", "Y", "Y", "Y", "C", "C", "C", "C", "C", "C", "C", "C", "C", "C", "C", "C", "C", "C", "C", "C", "Y", "Y", "Y", "Y", "Y", "Y", "Y", "Y"], "cartesian_positions_angstrom": [[-13.033, 1.952, -15.774], [-5.983, 5.491, -15.71], [-2.465, 3.686, -15.736], [-5.955, 2.004, -15.71], [-2.425, 0.112, -15.72], [-9.556, 0.22, -15.649], [-12.884, -1.484, -15.657], [-9.553, 3.774, -15.627], [-4.822, 1.955, -15.053], [-11.952, 1.974, -15.053], [-4.894, 5.468, -14.988], [-1.346, 0.092, -14.971], [-1.402, 3.686, -14.974], [-8.477, 3.797, -14.89], [-8.49, 0.228, -14.891], [-11.852, -1.455, -14.844], [-2.756, 1.849, -13.915], [-6.362, 3.726, -13.884], [-6.412, 0.337, -13.876], [-13.354, -3.229, -13.864], [-9.986, 1.997, -13.826], [-2.918, 5.34, -13.809], [-13.441, 0.275, -13.791], [-9.861, -1.465, -13.546], [-7.986, 2.265, -11.752], [-4.359, 2.476, -11.729], [-0.296, 1.856, -11.674], [-6.092, -1.245, -11.617], [-12.324, 2.012, -11.631], [-3.95, 0.033, -11.278], [-2.083, 3.515, -11.266], [-11.973, -0.486, -11.213], [-10.32, 3.5, -11.226], [-8.312, -0.127, -11.152], [-1.063, 6.172, -10.779], [-6.21, 3.506, -10.645], [-3.935, 0.046, -8.727], [-11.999, -0.052, -8.731], [-1.982, 3.514, -8.711], [-10.031, 3.463, -8.726], [-8.054, -0.009, -8.684], [-13.853, -3.38, -8.56], [-6.024, 3.49, -8.294], [-13.98, 1.175, -7.828], [-10.039, 1.163, -7.827], [-1.918, 1.19, -7.811], [-3.948, 4.692, -7.785], [-6.0, 1.097, -7.797], [-8.089, 4.655, -7.764], [-11.914, -2.278, -7.735], [-8.027, 4.634, -5.325], [-4.013, 4.634, -5.325], [-6.02, 1.158, -5.325], [0.0, 4.634, -5.325], [-2.007, 1.158, -5.325], [-10.033, 1.158, -5.325], [-12.04, -2.317, -5.325], [-6.02, -1.158, -4.506], [-2.007, 5.793, -4.506], [-4.013, 2.317, -4.506], [-12.04, 2.317, -4.506], [0.0, 2.317, -4.506], [-8.027, 2.317, -4.506], [-10.033, -1.158, -4.506], [-6.02, -1.158, -2.048], [-2.007, 5.793, -2.048], [-4.013, 2.317, -2.048], [-12.04, 2.317, -2.048], [0.0, 2.317, -2.048], [-8.027, 2.317, -2.048], [-10.033, -1.158, -2.048], [-4.013, 0.0, -1.229], [0.0, 6.951, -1.229], [-2.007, 3.476, -1.229], [-10.033, 3.476, -1.229], [-12.04, 0.0, -1.229], [-6.02, 3.476, -1.229], [-8.027, 0.0, -1.229], [-4.013, 0.0, 1.229], [0.0, 6.951, 1.229], [-2.007, 3.476, 1.229], [-10.033, 3.476, 1.229], [-12.04, 0.0, 1.229], [-6.02, 3.476, 1.229], [-8.027, 0.0, 1.229], [-2.007, 1.158, 2.048], [-12.04, -2.317, 2.048], [0.0, 4.634, 2.048], [-8.027, 4.634, 2.048], [-10.033, 1.158, 2.048], [-4.013, 4.634, 2.048], [-6.02, 1.158, 2.048], [-2.007, 1.158, 4.506], [-12.04, -2.317, 4.506], [0.0, 4.634, 4.506], [-8.027, 4.634, 4.506], [-10.033, 1.158, 4.506], [-4.013, 4.634, 4.506], [-6.02, 1.158, 4.506], [0.0, 2.317, 5.325], [-10.033, -1.158, 5.325], [-12.04, 2.317, 5.325], [-6.02, -1.158, 5.325], [-8.027, 2.317, 5.325], [-2.007, 5.793, 5.325], [-4.013, 2.317, 5.325], [-8.021, 2.344, 7.772], [-2.037, 5.795, 7.794], [-4.001, 2.268, 7.783], [-12.042, 2.306, 7.791], [-14.036, -1.173, 7.796], [-5.954, -1.117, 7.789], [-10.072, -1.145, 7.8], [-2.008, 3.457, 8.607], [-10.021, 3.479, 8.597], [-14.06, 3.446, 8.607], [-8.047, 0.025, 8.598], [-5.998, 3.475, 8.604], [-12.071, 0.011, 8.706], [-3.951, 0.026, 8.785], [-5.581, -0.581, 11.015], [-13.92, 3.368, 11.055], [-9.964, 3.511, 11.045], [-1.932, 3.325, 11.08], [-8.407, 0.1, 11.082], [-6.06, 3.407, 11.11], [-12.173, -0.04, 11.21], [-11.961, -2.43, 11.963], [-8.035, 4.768, 12.078], [-10.244, 1.257, 12.115], [-0.095, 4.64, 12.146], [-1.544, 1.2, 12.243], [-3.885, 4.034, 12.321], [-6.895, 1.54, 12.483], [-3.465, -0.361, 12.76], [-8.376, -0.177, 14.529], [-4.859, 1.576, 14.578], [-1.446, 3.299, 14.611], [-8.417, 3.233, 14.607], [-11.97, 1.58, 14.63], [-1.374, -0.21, 14.794], [-4.847, 5.081, 14.823], [-11.959, -1.903, 14.8], [-9.845, -1.91, 15.716], [-6.382, 3.281, 15.76], [-13.448, -0.15, 15.743], [-6.386, -0.125, 15.755], [-9.911, 1.531, 15.736], [-2.867, 1.595, 15.818], [-13.357, 3.283, 15.813], [-2.838, 5.0, 15.927], [-8.769, -1.914, 16.466], [-8.835, 1.538, 16.484], [-5.337, 3.289, 16.551], [-5.336, -0.12, 16.55], [-12.372, -0.15, 16.516], [-1.802, 1.577, 16.575], [-12.265, 3.285, 16.556], [-1.744, 5.005, 16.633], [-3.27, -0.17, 17.823], [-13.756, -1.918, 17.783], [-3.263, 3.295, 17.829], [-6.759, 5.055, 17.786], [-10.27, -0.188, 17.708], [-13.7, 1.565, 17.792], [-6.77, 1.57, 17.761], [-10.212, 3.3, 17.753], [-1.161, -0.168, 19.151], [-11.663, -1.917, 19.121], [-1.162, 3.292, 19.152], [-4.695, 5.055, 19.167], [-8.198, -0.171, 19.115], [-11.627, 1.552, 19.134], [-4.711, 1.57, 19.17], [-8.139, 3.31, 19.135], [-0.069, 6.772, 19.828], [-10.588, -1.924, 19.825], [-0.067, 3.294, 19.824], [-3.618, 5.046, 19.869], [-7.145, -0.162, 19.852], [-10.556, 1.562, 19.839], [-3.634, 1.571, 19.873], [-7.087, 3.314, 19.874], [-5.066, -0.161, 21.18], [-1.518, 1.559, 21.14], [-5.016, 3.318, 21.206], [-8.535, -1.907, 21.156], [-12.028, -0.187, 21.12], [-1.512, 5.035, 21.132], [-8.513, 1.576, 21.174], [-12.027, 3.289, 21.13], [-2.971, -0.168, 22.442], [-13.468, -1.924, 22.428], [-2.898, 3.312, 22.481], [-6.48, 5.058, 22.499], [-9.95, -0.172, 22.444], [-13.469, 1.536, 22.424], [-6.456, 1.592, 22.512], [-9.953, 3.311, 22.462], [-1.876, -0.185, 23.116], [-12.4, -1.91, 23.144], [-1.811, 3.292, 23.169], [-5.405, 5.056, 23.202], [-8.889, -0.161, 23.172], [-12.401, 1.525, 23.138], [-5.379, 1.597, 23.212], [-8.892, 3.323, 23.192], [-6.843, -0.135, 24.578], [-3.261, 1.564, 24.51], [-6.833, 3.337, 24.584], [-10.326, -1.896, 24.501], [-13.764, -0.212, 24.536], [-3.293, 5.053, 24.494], [-10.333, 1.569, 24.5], [-13.859, 3.261, 24.458]]}, "structure_relaxed_in_r2scan": {"lattice_angstrom": [[0.0, 6.951, 0.0], [-14.047, -3.476, 0.0], [1.235, 1.328, 41.427]], "species": ["C", "C", "C", "C", "C", "C", "C", "C", "C", "C", "C", "C", "C", "C", "C", "C", "Y", "Y", "Y", "Y", "Y", "Y", "Y", "Y", "Ge", "Ge", "Ge", "Ge", "Ge", "Ge", "Ge", "Ge", "Ge", "Ge", "Y", "Ge", "Ge", "Ge", "Ge", "Ge", "Ge", "Ge", "Ge", "Ge", "Ge", "Ge", "Ge", "Ge", "Ge", "Ge", "Ge", "Ge", "Ge", "Ge", "Ge", "Ge", "Ge", "Ge", "Ge", "Ge", "Ge", "Ge", "Ge", "Ge", "Ge", "Ge", "Ge", "Ge", "Ge", "Ge", "Ge", "Ge", "Ge", "Ge", "Ge", "Ge", "Ge", "Ge", "Ge", "Ge", "Ge", "Ge", "Ge", "Ge", "Ge", "Ge", "Ge", "Ge", "Ge", "Ge", "Ge", "Ge", "Ge", "Ge", "Ge", "Ge", "Ge", "Ge", "Ge", "Ge", "Ge", "Ge", "Ge", "Ge", "Ge", "Ge", "Ge", "Ge", "Ge", "Ge", "Ge", "Ge", "Ge", "Ge", "Ge", "Ge", "Ge", "Ge", "Ge", "Ge", "Y", "Ge", "Ge", "Ge", "Ge", "Ge", "Ge", "Ge", "Ge", "Ge", "Ge", "Ge", "Ge", "Ge", "Ge", "Y", "Y", "Y", "Y", "Y", "Y", "Y", "Y", "C", "C", "C", "C", "C", "C", "C", "C", "C", "C", "C", "C", "C", "C", "C", "C", "Y", "Y", "Y", "Y", "Y", "Y", "Y", "Y", "C", "C", "C", "C", "C", "C", "C", "C", "C", "C", "C", "C", "C", "C", "C", "C", "Y", "Y", "Y", "Y", "Y", "Y", "Y", "Y", "C", "C", "C", "C", "C", "C", "C", "C", "C", "C", "C", "C", "C", "C", "C", "C", "Y", "Y", "Y", "Y", "Y", "Y", "Y", "Y"], "cartesian_positions_angstrom": [[-13.009, 1.951, -15.774], [-5.995, 5.482, -15.701], [-2.458, 3.676, -15.741], [-5.943, 2.008, -15.731], [-2.44, 0.129, -15.712], [-9.534, 0.229, -15.674], [-12.943, -1.47, -15.67], [-9.537, 3.773, -15.637], [-4.825, 1.972, -15.058], [-11.936, 1.978, -15.03], [-4.883, 5.467, -15.011], [-1.361, 0.097, -14.968], [-1.42, 3.684, -14.95], [-8.47, 3.785, -14.884], [-8.486, 0.26, -14.89], [-11.896, -1.438, -14.874], [-2.776, 1.85, -13.871], [-6.376, 3.731, -13.834], [-6.424, 0.346, -13.826], [-13.375, -3.218, -13.853], [-9.975, 2.014, -13.769], [-2.949, 5.34, -13.753], [-13.446, 0.29, -13.761], [-9.929, -1.442, -13.572], [-7.973, 2.223, -11.705], [-4.395, 2.463, -11.702], [-0.281, 1.858, -11.642], [-6.067, -1.266, -11.606], [-12.322, 2.047, -11.596], [-3.96, 0.023, -11.265], [-2.1, 3.481, -11.254], [-11.961, -0.467, -11.215], [-10.257, 3.497, -11.232], [-8.305, -0.171, -11.161], [-1.081, 6.176, -10.789], [-6.228, 3.508, -10.617], [-3.932, 0.05, -8.704], [-12.021, -0.019, -8.724], [-1.979, 3.498, -8.691], [-10.02, 3.469, -8.718], [-8.046, 0.001, -8.685], [-13.846, -3.379, -8.568], [-6.017, 3.503, -8.265], [-13.995, 1.195, -7.819], [-10.036, 1.163, -7.834], [-1.906, 1.17, -7.805], [-3.94, 4.686, -7.787], [-6.002, 1.104, -7.798], [-8.079, 4.667, -7.763], [-11.913, -2.265, -7.746], [-8.027, 4.634, -5.325], [-4.013, 4.634, -5.325], [-6.02, 1.158, -5.325], [0.0, 4.634, -5.325], [-2.007, 1.158, -5.325], [-10.033, 1.158, -5.325], [-12.04, -2.317, -5.325], [-6.02, -1.158, -4.506], [-2.007, 5.793, -4.506], [-4.013, 2.317, -4.506], [-12.04, 2.317, -4.506], [0.0, 2.317, -4.506], [-8.027, 2.317, -4.506], [-10.033, -1.158, -4.506], [-6.02, -1.158, -2.048], [-2.007, 5.793, -2.048], [-4.013, 2.317, -2.048], [-12.04, 2.317, -2.048], [0.0, 2.317, -2.048], [-8.027, 2.317, -2.048], [-10.033, -1.158, -2.048], [-4.013, 0.0, -1.229], [0.0, 6.951, -1.229], [-2.007, 3.476, -1.229], [-10.033, 3.476, -1.229], [-12.04, 0.0, -1.229], [-6.02, 3.476, -1.229], [-8.027, 0.0, -1.229], [-4.013, 0.0, 1.229], [0.0, 6.951, 1.229], [-2.007, 3.476, 1.229], [-10.033, 3.476, 1.229], [-12.04, 0.0, 1.229], [-6.02, 3.476, 1.229], [-8.027, 0.0, 1.229], [-2.007, 1.158, 2.048], [-12.04, -2.317, 2.048], [0.0, 4.634, 2.048], [-8.027, 4.634, 2.048], [-10.033, 1.158, 2.048], [-4.013, 4.634, 2.048], [-6.02, 1.158, 2.048], [-2.007, 1.158, 4.506], [-12.04, -2.317, 4.506], [0.0, 4.634, 4.506], [-8.027, 4.634, 4.506], [-10.033, 1.158, 4.506], [-4.013, 4.634, 4.506], [-6.02, 1.158, 4.506], [0.0, 2.317, 5.325], [-10.033, -1.158, 5.325], [-12.04, 2.317, 5.325], [-6.02, -1.158, 5.325], [-8.027, 2.317, 5.325], [-2.007, 5.793, 5.325], [-4.013, 2.317, 5.325], [-8.028, 2.343, 7.772], [-2.045, 5.795, 7.792], [-4.013, 2.274, 7.788], [-12.039, 2.299, 7.797], [-14.041, -1.173, 7.797], [-5.944, -1.116, 7.792], [-10.07, -1.164, 7.804], [-2.014, 3.454, 8.591], [-10.023, 3.462, 8.609], [-14.061, 3.438, 8.578], [-8.044, 0.014, 8.564], [-6.012, 3.475, 8.593], [-12.068, -0.008, 8.687], [-3.945, 0.032, 8.776], [-5.564, -0.586, 11.027], [-13.938, 3.354, 11.02], [-9.992, 3.511, 11.068], [-1.946, 3.325, 11.07], [-8.399, 0.117, 11.038], [-6.119, 3.455, 11.105], [-12.173, -0.047, 11.193], [-12.01, -2.454, 11.982], [-8.069, 4.803, 12.057], [-10.224, 1.231, 12.123], [-0.082, 4.632, 12.136], [-1.579, 1.17, 12.203], [-3.921, 3.975, 12.328], [-6.871, 1.547, 12.443], [-3.44, -0.464, 12.81], [-8.348, -0.171, 14.516], [-4.857, 1.554, 14.555], [-1.443, 3.32, 14.556], [-8.353, 3.258, 14.607], [-11.962, 1.59, 14.59], [-1.339, -0.188, 14.772], [-4.797, 5.051, 14.856], [-11.926, -1.881, 14.794], [-9.848, -1.891, 15.752], [-6.369, 3.249, 15.794], [-13.449, -0.118, 15.731], [-6.372, -0.128, 15.765], [-9.914, 1.551, 15.732], [-2.857, 1.594, 15.794], [-13.326, 3.308, 15.808], [-2.8, 5.006, 15.957], [-8.737, -1.901, 16.461], [-8.844, 1.552, 16.488], [-5.297, 3.275, 16.558], [-5.316, -0.134, 16.556], [-12.381, -0.133, 16.513], [-1.794, 1.581, 16.559], [-12.244, 3.285, 16.566], [-1.701, 5.035, 16.653], [-3.253, -0.161, 17.825], [-13.758, -1.905, 17.778], [-3.24, 3.298, 17.828], [-6.746, 5.043, 17.778], [-10.27, -0.188, 17.696], [-13.678, 1.585, 17.798], [-6.764, 1.565, 17.742], [-10.203, 3.32, 17.752], [-1.152, -0.159, 19.144], [-11.671, -1.909, 19.109], [-1.145, 3.296, 19.139], [-4.684, 5.054, 19.156], [-8.2, -0.175, 19.103], [-11.615, 1.56, 19.126], [-4.71, 1.572, 19.158], [-8.137, 3.306, 19.128], [-0.061, 6.774, 19.827], [-10.592, -1.92, 19.811], [-0.055, 3.307, 19.822], [-3.6, 5.046, 19.854], [-7.136, -0.17, 19.828], [-10.544, 1.563, 19.834], [-3.624, 1.573, 19.852], [-7.079, 3.312, 19.861], [-5.056, -0.162, 21.164], [-1.508, 1.562, 21.126], [-5.019, 3.318, 21.183], [-8.54, -1.908, 21.142], [-12.022, -0.187, 21.119], [-1.503, 5.043, 21.124], [-8.509, 1.572, 21.165], [-12.021, 3.292, 21.121], [-2.968, -0.169, 22.418], [-13.47, -1.929, 22.405], [-2.912, 3.307, 22.452], [-6.482, 5.056, 22.468], [-9.957, -0.177, 22.422], [-13.468, 1.542, 22.404], [-6.454, 1.589, 22.478], [-9.954, 3.302, 22.435], [-1.871, -0.183, 23.097], [-12.396, -1.921, 23.12], [-1.822, 3.286, 23.139], [-5.403, 5.056, 23.171], [-8.89, -0.17, 23.148], [-12.397, 1.526, 23.118], [-5.378, 1.593, 23.188], [-8.894, 3.319, 23.169], [-6.851, -0.14, 24.527], [-3.277, 1.55, 24.477], [-6.849, 3.337, 24.551], [-10.329, -1.897, 24.484], [-13.789, -0.221, 24.492], [-3.298, 5.055, 24.462], [-10.329, 1.558, 24.487], [-13.851, 3.256, 24.432]]}}], "notes_on_the_results": {"notes": ["at electron barriers under 0.28 eV the Fermi level is inside r²SCAN's own conduction band, whose electrons may hold the barrier up", "in 2 of its 3 cells the two crystals have mixed, so the interface isn't abrupt: the barrier there is that of the mixed layer found, and not of the contact's own crystal and face, and the interface energy includes the heat of that reaction, as far as this thin cell and short search let it go", "the search could add or remove atoms at the chemical potentials given, as if from a reservoir, and the interface energy includes what that gained; had the two crystals been their only source, with pure elements left over, the same cells would give 0.47 J/m², or less if those elements reacted in turn"]}, "run_times": ["structure search with the learned potential PET-MAD, 8 runs (77 to 244 atoms): 394 to 1,282 s each on 16 vCPUs (AMD EPYC, Intel Xeon).", "r²SCAN relaxation in our DFT code, 3 runs (215 to 244 atoms): 141 to 290 s each on 60 vCPUs (AMD EPYC).", "r²SCAN single point in our DFT code (244 atoms): 1,114 s on 60 vCPUs (AMD EPYC).", "r²SCAN single point in our DFT code, 2 runs (215 to 242 atoms): 123 to 330 s each on 60 vCPUs (AMD EPYC)."]}